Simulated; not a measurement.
{"formula": "Rb2Pd3Se4", "space_group": "Fddd", "property": "point defect", "of": {"defect": "N on Se's site"}, "method": {"name": "r²SCAN+rVV10 supercell at one k-point, searched from several starting structures in PBEsol, corrected for its size, and set against HSE06's band edges", "program": "VASP 6.6.1, with our DFT code for the band edges and the permittivity, and pydefect 0.10.1 for the correction", "known_error": "Twenty-four acceptors' levels were 0.26 eV from measured ones on average, and mostly too deep; formation energies were 0.5 eV off for Schottky and Frenkel pairs, nearly all in halides, and a like calculation of neutral oxygen vacancies was 0.8 eV off."}, "notes": ["Charges from +1 to −1 were calculated, in a supercell of 54 atoms whose images lie 11.0 Å apart. There, at one mean-value k-point, away from Γ, VASP relaxed ten defect structures with PBEsol, and then, with r²SCAN+rVV10, the best at each charge that the defect held. A relaxation stops, often at its first step in the second functional, once it is predicted to gain under 4 meV more in the first or 8 meV in the second, and that gain is counted. One that runs out of steps may have up to 50 meV left. The size correction (after Kumagai and Oba) uses a static permittivity of 8.7 to 10.7 by axis.", "N₂ is taken as no richer than at 1000 K and 1 bar, and all else is at 0 K."], "caution": "Some of these results are doubtful; see the notes after them.", "structure": {"origin_choice": 2, "cell": {"a": 6.36, "b": 11.051, "c": 26.861}, "sites": [["Rb", "16g", 0.125, 0.125, 0.5502], ["Pd", "8a", 0.125, 0.125, 0.125], ["Pd", "16g", 0.125, 0.125, 0.3746], ["Se", "32h", 0.1217, 0.2914, 0.0637]], "relaxed_in": "r²SCAN+rVV10", "starting_structure": "a calculated one from the Materials Project"}, "values": {"host_band_gap_eV": 1.63, "stable_charges": [1, 0, -1], "transition_levels": [{"charges": "+1/0", "above_valence_band_eV": 0.06, "below_conduction_band_eV": 1.57}, {"charges": "0/-1", "above_valence_band_eV": 0.99, "below_conduction_band_eV": 0.64}], "formation_energy_with_fermi_level_at_valence_band_top_eV": {"+1": 3.13, "0": 3.19, "-1": 4.18}, "formation_energy_with_fermi_level_in_mid_gap_eV": 3.19, "growth_for_these_energies": {"favours_the_defect": "most", "chemical_potentials_from_elements_at_0_K_eV": {"N": -1.03, "Se": -1.04}, "in_equilibrium_with": ["N₂ gas at 1000 K and 1 bar", "elemental Pd", "solid Rb₂PdSe₂ from the Materials Project"]}, "unpaired_electrons": {"+1": 0, "0": 1, "-1": 0}, "capture_of_a_carrier": {"charge_before": -1, "captures": "hole", "zero_phonon_line_eV": 0.99, "relaxation_energy_eV": 0.4, "mean_phonon_energy_meV": 37, "huang_rhys_factor": null, "classical_barrier_to_nonradiative_capture_eV": 0.22, "emission_peak_if_radiative_eV": 0.59, "emission_width_at_300_K_eV": 0.37}}, "ground_state": {"method": "r²SCAN+rVV10", "program": "our DFT code", "energy_above_hull_meV_per_atom": 0, "magnetic_order": "none"}, "notes_on_the_results": {"notes": ["Aligned by the mean electrostatic potential, HSE06's valence-band top lies 0.32 eV below r²SCAN+rVV10's, and its conduction-band bottom 0.27 eV above r²SCAN+rVV10's, whose gap is 1.04 eV with the supercell's settings. Unless it is said below, a deep level stays put while those edges move, so its depth changes by that edge's shift.", "At a charge of −1, it has 3 Pd at 2.03 Å, where Se had 3 Pd at 2.47 Å, and lies 0.5 Å off the site, and one Rb atom has moved 0.8 Å towards the defect's site. At a charge of 0, with one unpaired electron and 50% of the atoms' spin on one N, it has 3 Pd at 1.97 Å, where Se had 3 Pd at 2.47 Å, and lies 0.7 Å off the site. At a charge of +1, it has 3 Pd at 1.94 Å, where Se had 3 Pd at 2.47 Å, and lies 0.8 Å off the site.", "At a charge of −1 the defect can capture a hole from the valence-band top, which frees 0.99 eV. The atoms then move, by 8.3 amu^½ Å in mass-weighted distance, and give 0.40 eV to phonons, so the emission peaks at 0.59 eV. Of that relaxation, 0.07 eV is the correction for the cell's size, mostly for the ions' polarisation beyond it. The motion and its forces are only those within the cell. By the forces that set off that motion, the phonons' mean energy is 37 meV, and so the Huang–Rhys factor is 11. That makes the band 0.29 eV wide at half its height in the cold, and 0.37 eV at 300 K. The two states' parabolas cross 0.22 eV up, which is the classical barrier to capture without light. Any error in HSE06's gap passes into these energies. Stiff modes rule the phonons' mean energy, and far softer ones the atoms' motion, so that Huang–Rhys factor can't be trusted. In our tests in GaN, this method's emission peaks were 0.15 to 0.9 eV too low.", "The level (+1/0) lies inside r²SCAN's own valence band, and would leave the gap if it moved with that edge to HSE06's. The level (+1/0) lies so near the valence-band top that the charge +1 may not be stable. Only the nearest neighbours are listed, so longer bonds may be left out.", "The remaining notes are on the crystal's structure and ground state.", "At its size, the gap in r²SCAN+rVV10 is typically 20 to 40% too narrow, by our tests, and can be under half the real one."]}, "run_times": {"this_property": ["Our DFT code, r²SCAN single point, 2 runs (18 atoms): 17 s (20 k-points) and 32 s (96 k-points) on 4 vCPUs (AMD EPYC).", "Our DFT code, r²SCAN single point with band energies, 3 runs (18 atoms, 20 k-points): from 12 s (bands at 34 k-points) to 15 s (bands at 43 k-points) on 16 vCPUs (AMD EPYC), summing to 40 s.", "Our DFT code, HSE06 single point with band energies (18 atoms, 50 k-points, bands at 4 k-points): 5.9 min on 32 vCPUs (AMD EPYC).", "Our DFT code, r²SCAN single point with band energies (18 atoms, 75 k-points, bands at 4 k-points): 14 s on 4 vCPUs (AMD EPYC).", "Our DFT code, r²SCAN DFPT Γ-point phonons, permittivity and Born charges with their ground state (18 atoms, 75 k-points, further k-points of its own for the field's response): 2.0 min on 16 vCPUs (AMD EPYC).", "pydefect, finite-size charge corrections, 18 runs: 1 to 4 s each on 4 vCPUs (AMD EPYC), summing to 42 s.", "Its runs, timed or not, include those on the perfect crystal, and any on an element, but not those behind its hull of competing phases."]}}